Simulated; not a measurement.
{"formula": "K3Np3SnSe8", "space_group": "R-3m", "property": "band gap", "method": {"name": "HSE06, without phonons or spin–orbit coupling", "program": "dft", "known_error": "In our tests HSE06 left no gap in two magnets that are measured to have one of about 1 eV or more."}, "notes": ["The calculation keeps the crystal's symmetry, so it could miss a gap that needs orbitals or charges to order, or atoms to pair.", "The remaining notes are on the crystal's structure and ground state.", "A partly filled 5f shell has several states in r²SCAN, and a calculation can end in one that is up to 0.1 eV per atom above the lowest, with another gap and another ranking of the magnetic orders.", "The ground state's moments on neptunium are the spins alone, without the orbital moments that spin–orbit coupling brings. The real moments on neptunium, and their order, may be quite different, or they may vanish.", "r²SCAN+rVV10 can give a metal moments that are too large, or that the real one lacks, and can choose the wrong order."], "caution": "The crystal's structure or ground state is in some doubt; see the notes after the results.", "structure": {"cell": {"a": 8.45, "c": 22.754}, "sites": [["K", "9d", 0.5, 0, 0.5], ["Np", "9e", 0.5, 0, 0], ["Sn", "3a", 0, 0, 0], ["Se", "6c", 0, 0, 0.2632], ["Se", "18h", 0.1696, 0.8304, 0.5991]], "relaxed_in": "r²SCAN+rVV10", "starting_structure": "a calculated one from the Alexandria database"}, "values": {"band_gap_eV": 0.0}, "ground_state": {"method": "r²SCAN+rVV10", "program": "dft", "energy_above_hull_meV_per_atom": 25, "band_gap_eV": 0.0, "band_gap_with_spin_orbit_eV": 0.0, "magnetic_order": "antiferromagnetic", "kind_of_order_is_decided_in_this_method": false}, "notes_on_the_results": {"notes": ["The bands touch, cross or nearly do, so any gap is under 0.05 eV.", "The band edges aren't followed once the gap has closed, so how far the bands overlap or have crossed is unknown.", "The remaining notes are on the crystal's structure and ground state.", "The magnetic order is undecided, since the lowest states are too close to rank with confidence.", "The ground state's Fermi level lies about 0.5 eV below a gap of about 0.7 eV, with 4 holes between them for every 30 atoms. r²SCAN puts the filled 5f levels of neptunium too high and the empty ones too low, which can close a gap.", "Spin–orbit coupling takes the ground state's density of states at the Fermi level from 0.31 to 0.42 per eV per atom."]}, "run_times": {"this_property": ["HSE06 single point with band energies, with its SCF unconverged, 2 runs (30 atoms, 4 k-points, spin-polarised): 2.7 min (bands at 4 k-points) and 3.6 min (bands at 14 k-points) on 32 vCPUs (Intel Xeon).", "HSE06 single point with band energies, 3 runs (30 atoms, 4 k-points, spin-polarised): from 17 min (bands at 4 k-points) to 52 min (bands at 14 k-points) on 32 vCPUs (Intel Xeon), summing to 1.7 h.", "PBEsol+U single point, 2 runs (30 atoms, 4 k-points, spin-polarised): 38 s to 12 min each on 4 vCPUs (Intel Xeon).", "PBEsol+U search for the lowest filling of the orbitals (30 atoms, 4 k-points, spin-polarised, light settings): 7.9 min on 4 vCPUs (Intel Xeon).", "Together these used 60 vCPU-hours."]}}